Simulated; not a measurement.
{"formula": "KNiPuBr6", "space_group": "P-31c", "property": "orbital make-up of the electronic states", "method": {"name": "r²SCAN+U (U = 2.4 eV on Ni and 1 eV on Pu), with Löwdin's projections of the states", "program": "dft", "known_error": "We haven't tested it with a U on an f shell, and without a U another choice of orbitals often changes a share by 10 to 60% of itself, and typically moves a centre by 0.1 eV, or by 0.3 for an early metal's d and 0.7 for a metal's p."}, "notes": ["The DFT code projects the states on free atoms' orbitals, made orthogonal by Löwdin's method, and our own script averages over energy, so counts and shares are approximate.", "A shell's centre is the mean energy of the middle 80% of its filled states, over all its element's atoms, and its marks are the means around their 10% and 90% points. Its count includes its share of the bonds, so a formally empty shell has one too.", "Energies are from the valence-band top, and states are counted down to −12 eV, or −17 for K 3p, Pu 6d and Br 4p. A shell may have gaps between its marks, so its centre is a mean and needn't be a level. Weight in a distant band can pull a mark far out, and the centre too.", "The U lowers the filled states of the shell that it acts on and raises the empty ones, so these figures depend on its size.", "In reality the 5f states of Pu are much changed by spin–orbit coupling and by correlation, which are left out, so their figures are only a rough guide.", "The shares of the highest filled and the lowest empty state are means over any states that are degenerate with them. Those within 0.3 eV can differ, since a flatter band nearby can outweigh that state.", "The rest of the states lies in shells that aren't named, such as most elements' outer s, or in no orbital, as between the atoms. Most metals' empty p shells aren't projected on, so their neighbours' counts and shares take in part of that weight.", "The d shell of Pu is wide enough to take in part of the neighbours' states, so its weight in the filled states can be too high.", "These states are calculated without spin–orbit coupling, which would split Br 4p.", "The remaining notes are on the crystal's structure and ground state.", "In our tests on five chlorides and bromides, the gap in r²SCAN with a U was up to 1.5 eV too narrow.", "With spin–orbit coupling a gap in r²SCAN+U is usually too narrow, so it needn't be nearer the real one than the gap without.", "r²SCAN+U can choose the wrong magnetic order, or give one to a crystal that really has none."], "caution": "The crystal's structure or ground state is in some doubt; see the notes after the results.", "structure": {"cell": {"a": 7.121, "c": 14.15}, "sites": [["K", "2b", 0, 0, 0], ["Ni", "2c", "1/3", "2/3", 0.25], ["Pu", "2d", "2/3", "1/3", 0.25], ["Br", "12i", 0.0315, 0.3805, 0.1419]], "relaxed_in": "r²SCAN+U (U = 2.4 eV on Ni and 1 eV on Pu)", "starting_structure": "a calculated one from the Alexandria database"}, "values": {"filled_shells": {"K 3p": {"electrons_per_atom": 6.0, "centre_eV": -12.82, "lower_mark_eV": -12.9, "upper_mark_eV": -12.8}, "Ni 3d": {"electrons_per_atom": 8.3, "centre_eV": -4.01, "lower_mark_eV": -5.6, "upper_mark_eV": -2.1}, "Pu 6d": {"electrons_per_atom": 1.8, "centre_eV": null, "lower_mark_eV": null, "upper_mark_eV": -1.6}, "Pu 5f": {"electrons_per_atom": 5.2, "centre_eV": -0.6, "lower_mark_eV": -1.9, "upper_mark_eV": 0.0}, "Br 4p": {"electrons_per_atom": 5.4, "centre_eV": -2.08, "lower_mark_eV": -3.6, "upper_mark_eV": -1.1}}, "shares_within_0.3_eV_of_the_valence_band_top_percent": {"Pu 5f": 87, "Br 4p": 12, "the rest": 1}, "shares_within_0.3_eV_of_the_conduction_band_bottom_percent": {"Pu 5f": 48, "Ni 3d": 38, "Br 4p": 11, "Pu 6d": 1, "the rest": 2}, "shares_of_the_highest_filled_state_percent": {"Pu 5f": 78, "Br 4p": 21, "the rest": 1}, "shares_of_the_lowest_empty_state_percent": {"Pu 5f": 78, "Ni 3d": 14, "Br 4p": 5, "Pu 6d": 1, "the rest": 1}}, "ground_state": {"method": "r²SCAN+U", "program": "dft", "energy_above_hull_meV_per_atom": 44, "magnetic_order": "antiferromagnetic", "kind_of_order_is_decided_in_this_method": false}, "notes_on_the_results": {"notes": ["Part of Pu 6d lies far down, among the s bands, which pull its lower mark down to −14.4 eV, and can pull its centre too, which comes out at −4.90 eV, so neither is given as a value.", "The highest energy at which K 3p holds most of the states is −12.77 eV, and the next band begins 7.10 eV above that.", "The remaining notes are on the crystal's structure and ground state.", "The ground state's moments on plutonium are the spins alone, without the orbital moments that spin–orbit coupling brings. The real moments on plutonium, and their order, may be quite different, or they may vanish.", "The magnetic order is undecided, since the lowest states are too close to rank with confidence.", "An order of the f orbitals shifts atoms by up to 0.01 Å, which is averaged out in the structure that is given.", "The electrons with a U may settle in several states, and this is the lowest that a search found in this cell."]}, "run_times": {"this_property": ["r²SCAN+U single point with density of states (18 atoms, 48 k-points, 324-point k-mesh for the density of states, spin-polarised): 6.8 min on 16 vCPUs (Intel Xeon)."]}}